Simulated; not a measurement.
{"formula": "NdTe2", "space_group": "P4/nmm", "property": "relaxed structure and ground state", "method": {"name": "RPBE", "program": "our DFT code", "in_general": "The crystal is relaxed with density functional theory in our DFT code, a plane-wave PAW code, using RPBE, a GGA functional, with spin. DFT starts from a learned potential's guess (PET-MAD or PET-OMat) where that lies near the starting structure, and from the starting structure too where the guess goes far. A few collinear magnetic orders are tried wherever a moment survives, and the relaxation keeps the starting symmetry unless such an order lowers it. All this is at 0 K, for perfectly ordered crystals, without zero-point energy, spin–orbit coupling, a Hubbard U or long-range dispersion forces.", "caveats": ["Holding 4f in the core can leave false steps in formation energy against La and Lu, which keep it in the valence. We haven't measured them in RPBE. A frozen 4f shell overstates the lanthanides' contraction. In our r²SCAN tests against measured cells, insulators' volumes were typically 2% too large with Pr or Nd and 1 to 2% too small with Dy to Tm, against 0.5% too large with Y, La or Lu.", "Our PAW files hold the 4f electrons of Nd in the core, as those of a trivalent ion, so its 4f moments and levels are left out unless a method treats that shell by name."]}, "notes": ["Nd is calculated as trivalent, with its 4f electrons held in the core, so their moment and levels are left out. Its PAW file is pslibrary's, regenerated by Quantum ESPRESSO 7.5's atomic code with an added f projector that was set by agreement with VASP.", "Holding 4f in the core can leave false steps in formation energy against La and Lu, which keep it in the valence. We haven't measured them in RPBE. A frozen 4f shell overstates the lanthanides' contraction. In our r²SCAN tests against measured cells, insulators' volumes were typically 2% too large with Pr or Nd and 1 to 2% too small with Dy to Tm, against 0.5% too large with Y, La or Lu."], "structure": {"origin_choice": 2, "cell": {"a": 4.564, "c": 9.246}, "sites": [["Nd", "2c", 0.25, 0.25, 0.271], ["Te", "2a", 0.75, 0.25, 0], ["Te", "2c", 0.25, 0.25, 0.6298]], "relaxed_in": "RPBE", "starting_structure": "a calculated one from the Materials Project", "before_relaxation": {"space_group": "P4/nmm", "origin_choice": 2, "cell": {"a": 4.514, "c": 9.171}, "sites": [["Nd", "2c", 0.25, 0.25, 0.2721], ["Te", "2a", 0.75, 0.25, 0], ["Te", "2c", 0.25, 0.25, 0.6297]]}}, "values": {"volume_Å3_per_atom": 32.1, "density_g_per_cm3": 6.89, "formation_energy_eV_per_atom": -1.215, "band_gap_eV": 0.0, "magnetic_order_without_4f_moments": "none"}, "notes_on_the_results": {"notes": ["Relaxed NdTe₂: space group P4/nmm, 6 atoms in the primitive cell, 32.10 Å³ per atom, 6.89 g/cm³", "Neighbours: Nd has 9 Te (1 at 3.32, 4 at 3.36 and 4 at 3.39 Å). Te1 has 4 Te at 3.23 Å and 4 Nd at 3.39 Å. Te2 has 5 Nd (1 at 3.32 and 4 at 3.36 Å).", "Formation energy: −1.215 eV per atom, from double hcp Nd (space group P6_3/mmc) and trigonal Te (space group P3_121).", "Magnetism: no moments. No lower state came from starting with parallel spins. Nd's 4f moment is left out, since its 4f electrons are held in the core.", "Band gap (RPBE): none, so it is a metal. The density of states at the Fermi level, averaged over about 0.1 eV, is 0.21 per eV per atom."]}, "run_times": {"this_calculation": ["The learned potential PET-OMat, first guess at the structure, which DFT may not use (6 atoms): 10 s on 4 vCPUs (AMD EPYC).", "Our DFT code, RPBE single point, 5 runs (6 atoms): from 3 s (192 k-points, light settings) to 9 s (192 k-points, spin-polarised, light settings) on 4 vCPUs (AMD EPYC), summing to 28 s.", "Our DFT code, RPBE relaxation, 2 runs (6 atoms): 17 s (196 k-points, 5 steps) and 23 s (486 k-points, 4 steps) on 4 vCPUs (AMD EPYC).", "Our DFT code, RPBE single point with band energies (6 atoms, 216 k-points, bands at 121 k-points): 11 s on 4 vCPUs (AMD EPYC).", "Together these used 5.9 vCPU-minutes."]}}